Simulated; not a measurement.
{"formula": "Ni5PdP2", "space_group": "Immm", "property": "electric field gradients and quadrupole couplings", "method": {"name": "r²SCAN", "program": "our DFT code", "known_error": "In our tests on 74 crystals, 83 quadrupole couplings of various elements lay typically 10% from the measured ones, and within 25% four times in five, though small ones can be far off."}, "notes": ["The gradients are for atoms at rest. Vzz is the tensor's principal value of largest size. A coupling is the size of eQVzz/h, for the isotope's tabulated quadrupole moment Q (Stone, IAEA, INDC(NDS)-0833, 2021). A site's number counts its element's sites in the structure's order."], "caution": "Some of these results are doubtful; see the notes after them.", "structure": {"cell": {"a": 3.383, "b": 6.499, "c": 8.473}, "sites": [["Ni", "2a", 0, 0, 0], ["Ni", "8l", 0, 0.306, 0.3503], ["Pd", "2d", 0.5, 0, 0.5], ["P", "4i", 0, 0, 0.258]], "relaxed_in": "r²SCAN", "starting_structure": "a calculated one from the Alexandria database"}, "values": {"sites": {"Ni1": {"Vzz_1e21_V_per_m2": 6.86, "asymmetry": 0.02, "Vzz_axis": "along c (towards a neighbouring P)", "isotope": "61Ni", "quadrupole_coupling_size_MHz": 26.9, "highest_NQR_line_MHz": 13.4}, "Ni2": {"Vzz_1e21_V_per_m2": 2.22, "asymmetry": 0.96, "Vzz_axis": "at 37° to its shortest bond (to P)", "isotope": "61Ni", "quadrupole_coupling_size_MHz": 8.71, "highest_NQR_line_MHz": 4.98}, "Pd": {"Vzz_1e21_V_per_m2": null}, "P": {"Vzz_1e21_V_per_m2": -3.64, "asymmetry": 0.94}}}, "ground_state": {"method": "r²SCAN", "program": "our DFT code", "energy_above_hull_meV_per_atom": 68, "magnetic_order": "none"}, "notes_on_the_results": {"notes": ["In 10²¹ V/m², Vzz comes out as −6.91 (asymmetry 0.61) at Pd. That isn't given as a value, since it's what is left of large parts that cancel, on which our codes have disagreed.", "By Löwdin's projections, Ni1's d orbitals hold 8.90 electrons, and dxy + dx²−y² − (dxz + dyz)/2 − dz² is +0.29, with z along the axis of Vzz; Ni2's d orbitals hold 8.90 electrons, and dxy + dx²−y² − (dxz + dyz)/2 − dz² is +0.08, with z along the axis of Vzz. These counts move charge from anions to cations, so they compare only between sites with like neighbours, and to about 0.03 electron. A positive imbalance makes Vzz more positive, but uneven p orbitals, which aren't counted, often outweigh it.", "The gradient at Ni1 and Ni2 is less sure than the known error says. In our repeats of gradients over 0.3 × 10²¹ V/m² that passed our other checks, our DFT code's and VASP's sizes differed by over a quarter at 17 of 48 sites of Ni and 12 of 44 of Ir, against 4% of all others.", "At P, a coarser mesh of k-points may change the gradient by up to a quarter, or by 0.04 × 10²¹ V/m² where it is small.", "Where the asymmetry is near 1, Vzz's sign and axis say little."]}, "run_times": {"this_property": ["Our DFT code, r²SCAN single point with electric field gradients, 2 runs (8 atoms): 11 s (2,160 k-points) and 42 s (4,608 k-points) on 16 vCPUs.", "Our DFT code, r²SCAN single point (8 atoms, 1,152 k-points): 68 s on 4 vCPUs (Intel Xeon).", "Together these used 19 vCPU-minutes."]}}